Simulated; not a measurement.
{"formula": "Na3BiPu2Se6", "space_group": "C2/m", "property": "effective masses", "method": {"name": "r²SCAN+rVV10 without spin–orbit coupling or phonons, as the bare bands' conductivity masses, averaged over each edge's carriers at 300 K", "program": "The DFT code and BoltzTraP2 26.3.1"}, "notes": ["A carrier's mass is the harmonic mean over directions.", "The distance to the next band is the least at one k-point, among the states within 0.1 eV of the edge.", "The moments are held in their order, which a real crystal may have lost at 300 K. Another order, even of nearly the same energy, can halve or double a heavy mass.", "Values are capped at 50 mₑ. A heavier mass is only rough, and the interpolation's noise can make it far too light.", "The magnetic cell is 4 times as large as the crystal's primitive cell. That folds the bands, so the next band can be the same one, brought from another wavevector.", "In reality an actinide's 5f bands are much changed by spin–orbit coupling and by correlation, which are left out, so the figures for any edge that is made of them are only a rough guide.", "The remaining notes are on the crystal's structure and ground state.", "A partly filled 5f shell has several states in r²SCAN, and a calculation can end in one that is up to 0.1 eV per atom above the lowest, with another gap and another ranking of the magnetic orders.", "r²SCAN puts the filled 5f levels of plutonium too high and the empty ones too low, so the real gap may be much wider than r²SCAN's.", "With spin–orbit coupling a gap in r²SCAN+rVV10 is usually too narrow, so it needn't be nearer the real one than the gap without.", "r²SCAN+rVV10 can choose the wrong magnetic order, or give one to a crystal that really has none."], "caution": "Some of these results are doubtful; see the notes after them.", "structure": {"cell": {"a": 7.309, "b": 12.652, "c": 7.273, "beta": 109.51}, "sites": [["Na", "2a", 0, 0, 0], ["Na", "4g", 0, 0.3365, 0], ["Bi", "2d", 0, 0.5, 0.5], ["Pu", "4h", 0, 0.1671, 0.5], ["Se", "4i", 0.2443, 0, 0.738], ["Se", "8j", 0.2473, 0.3328, 0.7389]], "relaxed_in": "r²SCAN+rVV10", "starting_structure": "a calculated one from the Alexandria database"}, "values": {"electron_mass_mₑ": 20, "electron_masses_by_direction_mₑ": {"along b": 8.6, "at 13° from the normal to the bc plane": 48, "at 13° from c": "over 50"}, "electron_density_of_states_mass_mₑ": 8.3, "effective_density_of_conduction_states_at_300_K_per_cm3": 6e+20, "distance_to_the_next_conduction_band_of_its_spin_eV": 0.0, "hole_mass_mₑ": "over 50", "hole_masses_by_direction_mₑ": {"along b": "over 50", "at 15° from the normal to the ab plane": "over 50", "at 15° from a": "over 50"}, "hole_density_of_states_mass_mₑ": 19, "effective_density_of_valence_states_at_300_K_per_cm3": 2.1e+21, "distance_to_the_next_valence_band_of_its_spin_eV": 0.0}, "ground_state": {"method": "r²SCAN+rVV10", "program": "dft", "energy_above_hull_meV_per_atom": 0, "magnetic_order": "antiferromagnetic"}, "notes_on_the_results": {"notes": ["Electrons: 8.56 mₑ along b, 47.7 at 13° from the normal to the bc plane and 73 at 13° from c, with a harmonic mean of 19.8. Their density-of-states mass, with all bands and valleys, is 8.29 mₑ. At the edge's own wavevector, the next band of its spin lies 0.13 eV higher. Among the states within 0.1 eV of the edge, that vertical distance falls to zero.", "Holes: 60 mₑ along b, 1300 at 15° from the normal to the ab plane and 4200 at 15° from a, with a harmonic mean of 170. Their density-of-states mass, with all bands and valleys, is 19.4 mₑ. At the edge's own wavevector, the next band of its spin lies 0.03 eV lower. Among the states within 0.1 eV of the edge, that vertical distance falls to zero.", "The gap of these bands, 0.85 eV, is well under HSE06's, 2.67, so their edges may be other states than the real ones, or have other shapes.", "A check of the slopes at some points suggests that the interpolation makes the electrons about 11% too heavy.", "A check of the slopes at some points suggests that the interpolation makes the holes about 13% too heavy.", "The remaining notes are on the crystal's structure and ground state.", "The ground state's moments on plutonium are the spins alone, without the orbital moments that spin–orbit coupling brings. The real moments on plutonium, and their order, may be quite different, or they may vanish.", "In its magnetic order, a distortion shifts atoms by up to 0.01 Å, which is averaged out in the structure that is given.", "The ground state's band edges weren't searched for again with spin–orbit coupling, so its gap with that may be too wide."], "on_the_method": {"known_error": "We have no test on magnets or on bands as narrow as its electrons' and holes', whose masses depend strongly on the functional, and whose real carriers often hop as small polarons."}}, "run_times": {"this_property": ["r²SCAN+rVV10 single point with band energies, 7 runs (48 atoms, 48 k-points, spin-polarised): from 10 min (bands at 21 k-points) to 21 min (bands at 160 k-points) on 32 vCPUs (Intel Xeon), summing to 1.9 h.", "BoltzTraP2, band interpolation and Boltzmann transport (48 atoms, 42 bands, 108 irreducible k-points): 4 s on 4 vCPUs (AMD EPYC).", "Together these used 61 vCPU-hours."]}}